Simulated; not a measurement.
{"formula": "V5Mo4Pd", "space_group": "P4/mmm", "property": "plasma frequency and Fermi velocity", "method": {"name": "r²SCAN", "program": "The DFT code and BoltzTraP2 26.3.1", "known_error": "In our tests on 28 metals, its plasma frequencies missed the measured ones by 13% in the median and were mostly too high, most of all in the magnets Fe and FeSn, at 1.7 and 2.6 times the measured."}, "notes": ["BoltzTraP2 interpolated the bands from 891 irreducible k-points. The sums over the Fermi surface are at 300 K, without spin–orbit coupling. The plasma frequency is Drude's, unscreened. All electrons are taken to have one mean free path λ, which isn't calculated. Correlations that make electrons heavier are left out.", "These are the figures of the magnetic order that is given, and can change much with that order.", "The remaining notes are on the crystal's structure and ground state.", "r²SCAN can give a metal moments that are too large, or that the real one lacks, and can choose the wrong order."], "caution": "The crystal's structure or ground state is in some doubt; see the notes after the results.", "structure": {"cell": {"a": 3.07, "c": 15.246}, "sites": [["V", "1a", 0, 0, 0], ["V", "2g", 0, 0, 0.2002], ["V", "2g", 0, 0, 0.3941], ["Mo", "2h", 0.5, 0.5, 0.0998], ["Mo", "2h", 0.5, 0.5, 0.3007], ["Pd", "1d", 0.5, 0.5, 0.5]], "relaxed_in": "r²SCAN", "starting_structure": "a calculated one from the Alexandria database"}, "values": {"plasma_frequency_eV": 4.63, "rms_fermi_velocity_1e5_m_per_s": 4.04, "resistivity_times_mean_free_path_1e-16_ohm_m2": 10.6, "lowest_plasma_frequency_eV": 3.61, "highest_plasma_frequency_eV": 5.06, "resistivity_times_mean_free_path_along_best_axis_1e-16_ohm_m2": 8.81, "resistivity_times_mean_free_path_along_worst_axis_1e-16_ohm_m2": 18.3, "spin_polarisation_of_current_percent": -12}, "ground_state": {"method": "r²SCAN", "program": "dft", "energy_above_hull_meV_per_atom": 34, "magnetic_order": "ferromagnetic", "kind_of_order_is_decided_in_this_method": false}, "notes_on_the_results": {"notes": ["The plasma frequency is 5.06 eV in the ab plane and 3.61 along c, with a root mean square of 4.63.", "The resistivity times λ is 8.81 × 10⁻¹⁶ Ω m² in the ab plane and 18.3 along c, with a harmonic mean of 10.6.", "The mean plasma frequency is 3.08 eV for the majority spin and 3.45 eV for the minority spin, which add in squares. In these sums the two spins have 0.45 and 0.27 states per eV and atom, with root-mean-square velocities of 3.40 and 4.93 × 10⁵ m/s. With one relaxation time, the current's spin polarisation is 12%, in favour of the minority spin.", "The remaining notes are on the crystal's structure and ground state.", "The magnetic order is undecided, since the lowest states are too close to rank with confidence."]}, "run_times": {"this_property": ["r²SCAN single point with band energies, 8 runs (10 atoms, 800 k-points, spin-polarised): from 20 s (bands at 63 k-points) to 43 s (bands at 445 k-points) on 16 vCPUs (AMD EPYC), summing to 4.2 min.", "BoltzTraP2, band interpolation and Boltzmann transport, 4 runs (10 atoms, 26 bands): from 9 s (63 irreducible k-points) to 13 s (891 irreducible k-points) on 4 vCPUs, summing to 40 s.", "Together these used 69 vCPU-minutes."]}}